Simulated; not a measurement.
{"formula": "K2MgPuO6", "space_group": "Fm-3m", "property": "orbital make-up of the electronic states", "method": {"name": "r²SCAN, with Löwdin's projections of the states", "program": "our DFT code", "known_error": "In our tests on 61 crystals, our DFT code and VASP agreed within 0.05 eV on a centre and 1 point on a share nine times in ten, but another choice of orbitals often changes a share by 10 to 60% of itself, and typically moves a centre by 0.1 eV, or by 0.3 for an early metal's d and 0.7 for a metal's p."}, "notes": ["Our DFT code projects the states on free atoms' orbitals, made orthogonal by Löwdin's method, and our own script averages over energy, so counts and shares are approximate.", "A shell's centre is the mean energy of the middle 80% of its filled states, over all its element's atoms, and its marks are the means around their 10% and 90% points. Its count includes its share of the bonds, so a formally empty shell has one too.", "What a shell has below the lowest energy that is counted, as in the 2s bands of N, O and F, is left out, so its count can be short.", "Energies are from the valence-band top, and states are counted down to −12 eV, or −17 for K 3p. A shell may have gaps between its marks, so its centre is a mean and needn't be a level. Weight in a distant band can pull a mark far out, and the centre too.", "In reality the 5f states of Pu are much changed by spin–orbit coupling and by correlation, which are left out, so their figures are only a rough guide.", "The shares of the highest filled and the lowest empty state are means over any states that are degenerate with them. Those within 0.3 eV can differ, since a flatter band nearby can outweigh that state.", "The rest of the states lies in shells that aren't named, such as most elements' outer s, or in no orbital, as between the atoms. Most metals' empty p shells aren't projected on, so their neighbours' counts and shares take in part of that weight.", "The d shell of Pu is wide enough to take in part of the neighbours' states, so its weight in the filled states can be too high.", "The remaining notes are on the crystal's structure and ground state.", "The ground state's two gaps alone don't show whether spin–orbit coupling has inverted the bands.", "Where empty 5f levels set the gap, that in r²SCAN can be far narrower than a hybrid functional's, and we haven't tested it against measurement.", "With spin–orbit coupling a gap in r²SCAN is usually too narrow, unless the bands are inverted, so it needn't be nearer the real one than the gap without."], "values": {"filled_shells": {"K 3p": {"electrons_per_atom": 6.0, "centre_eV": -11.13, "lower_mark_eV": -11.2, "upper_mark_eV": -11.1}, "Pu 6d": {"electrons_per_atom": 1.7, "centre_eV": -3.13, "lower_mark_eV": -5.1, "upper_mark_eV": -2.5}, "Pu 5f": {"electrons_per_atom": 4.7, "centre_eV": -2.33, "lower_mark_eV": -3.1, "upper_mark_eV": -1.3}, "O 2p": {"electrons_per_atom": 4.7, "centre_eV": -1.94, "lower_mark_eV": -3.6, "upper_mark_eV": -0.2}}, "shares_within_0.3_eV_of_the_valence_band_top_percent": {"O 2p": 89, "Pu 5f": 5, "the rest": 6}, "shares_within_0.3_eV_of_the_conduction_band_bottom_percent": {"Pu 5f": 99, "the rest": 1}, "shares_of_the_highest_filled_state_percent": {"O 2p": 89, "Pu 5f": 5, "the rest": 6}, "shares_of_the_lowest_empty_state_percent": {"Pu 5f": 99, "the rest": 1}}, "structure": {"cell": {"a": 8.157}, "sites": [["K", "8c", 0.25, 0.25, 0.25], ["Mg", "4a", 0, 0, 0], ["Pu", "4b", 0.5, 0.5, 0.5], ["O", "24e", 0.2591, 0, 0]], "relaxed_in": "r²SCAN", "starting_structure": "a calculated one from the Alexandria database"}, "ground_state": {"method": "r²SCAN", "program": "our DFT code", "energy_above_hull_meV_per_atom": 99, "magnetic_order": "none"}, "notes_on_the_results": {"notes": ["The highest energy at which K 3p holds most of the states is −11.03 eV, and the next band begins 6.35 eV above that."]}, "run_times": {"this_property": ["Our DFT code, r²SCAN single point with density of states (10 atoms, 6×6×6 k-mesh, 12×12×12 k-mesh for the density of states): 6 s on 16 vCPUs (Intel Xeon)."]}}